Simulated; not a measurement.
{"formula": "Sr3ZnRu2O9", "space_group": "P-3m1", "property": "band gap and magnetic moments under pressure", "method": {"name": "r²SCAN, from cells of slightly less and more volume with the shape and atoms relaxed, at 0 K", "program": "dft", "known_error": "In our tests of r²SCAN on nine mostly stiff crystals without moments, the gap's dE/d ln V was on average 1.0 eV from the measured one and its dE/dP 7 meV per GPa, though a soft crystal's error per GPa can be many times that, and those tests say nothing of a magnet's slopes."}, "notes": ["The remaining notes are on the crystal's structure and ground state.", "r²SCAN can choose the wrong magnetic order, or give one to a crystal that really has none."], "caution": "Some of these results are doubtful; see the notes after them.", "structure": {"cell": {"a": 5.571, "c": 6.833}, "sites": [["Sr", "1a", 0, 0, 0], ["Sr", "2d", "1/3", "2/3", 0.3388], ["Zn", "1b", 0, 0, 0.5], ["Ru", "2d", "1/3", "2/3", 0.8302], ["O", "3e", 0.5, 0, 0], ["O", "6i", 0.1714, 0.8286, 0.6737]], "relaxed_in": "r²SCAN", "starting_structure": "a calculated one from the Alexandria database"}, "values": {"gap_slope_with_pressure_meV_per_GPa": -3.9, "gap_slope_with_log_volume_eV": 0.63, "least_direct_gap_slope_with_log_volume_eV": 0.51, "log_moment_slope_with_log_volume": 0.36, "hydrostatic_bulk_modulus_GPa": 162}, "ground_state": {"method": "r²SCAN", "program": "dft", "energy_above_hull_meV_per_atom": 8, "band_gap_eV": 1.3, "magnetic_order": "antiferromagnetic"}, "notes_on_the_results": {"notes": ["With 2% less and more volume (steps of 0.02 in ln V), and the shape and atoms relaxed, in the same magnetic order, the pressure changes by +3.39 and −3.08 GPa, which is a bulk modulus of 162 GPa. Each 1% of volume changes a by 0.33% and c by 0.33%.", "The r²SCAN gap changes by −13 meV when squeezed and by +12 meV when stretched, so dE/d ln V is 0.63 eV and dE/dP is −3.9 meV per GPa.", "The least direct gap changes by −11 meV when squeezed and by +10 meV when stretched, so its dE/d ln V is 0.51 eV and its dE/dP is −3.1 meV per GPa.", "The integral of the spin density's size, which is 0.35 μB per atom, changes by −0.74% when squeezed and by +0.72% when stretched, so d ln m/d ln V is 0.36.", "A slope of under 1 eV in the volume is within the method's error, so even its sign is unsure.", "The remaining notes are on the crystal's structure and ground state.", "The crystal lies 8 meV per atom above another structure of this formula, one built by analogy with a form of Sr₃CaRu₂O₉, in space group P2_1/c.", "Without a U, the gap in r²SCAN of a compound with moments on an open d shell can be several times too narrow.", "The ground state leaves out spin–orbit coupling, which is strong on Ru, and can change or remove the moments, and with them the order and any gap."]}, "run_times": {"this_property": ["r²SCAN relaxation in a fixed cell, 5 runs (15 atoms, 288 k-points, spin-polarised): from 14 s (1 step) to 29 s (4 steps) on 16 vCPUs (Intel Xeon), summing to 1.8 min.", "r²SCAN single point with band energies, 3 runs (15 atoms, 288 k-points, spin-polarised): from 15 s to 17 s (both of those: bands at 44 k-points) on 16 vCPUs (Intel Xeon), summing to 48 s.", "Together these used 42 vCPU-minutes."]}}